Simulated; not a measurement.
{"material": "AlN with Y on 8.33% of the cation sites, with the dopants confined to every second basal plane, stress-free", "series": ["AlN with 4 Y on cation sites, in a cell of 48 formula units, stress-free: the dopants' arrangement changes", "AlN with 4 X on cation sites, in a cell of 48 formula units, with the dopants confined to every second basal plane, stress-free: the element X changes", "AlN with n Y on cation sites, in a cell of 48 formula units, with the dopants confined to every second basal plane, stress-free: the number n changes"], "method": "Plane-wave PAW DFT in our DFT code, with static nuclei, in a neutral periodic cell of 48 formula units, Al44Y4N48. Structures were searched with the learned potential PET-MAD, which also proposed the steps, and relaxed on r²SCAN+rVV10's forces at the k-point (¼, ¼, ¼). Values in r²SCAN, PBEsol and LDA are each relaxed again in that functional, on its own lattice, and HSE06's are single points on the r²SCAN+rVV10 structures. Energies, gaps and charges are taken on four k-points that include Γ, after a search for lower electronic states, which also tries spin in the main method, and in the others if the gap is narrow. A gap is between the last filled and the first empty level there, a defect's included. The smooth cutoff is centred at 570 eV, or 510 eV in HSE06. The cell's size and c/a are free, and it keeps its hexagonal shape. Coordinations are Hoppe's effective ones, with their weighted bond lengths. The dopants' and vacancies' sites aren't searched again in the reversed state, so it can differ in energy. Uniform reversal is a climbing elastic band on which the columns of atoms along c are held in step. The atoms are otherwise free. A barrier is its top over the starting state. That top wasn't tested for a second unstable direction, so a lower way may lie beside it. The polarisation is half the charge that a reversal moves along c, by Berry phases. Those phases, and the images' and the reversed state's energies, are at (¼, ¼, ¼). The steepest slope is the field along c at which the band's own path would run downhill throughout. Nothing is relaxed in a field, so it only estimates the intrinsic coercive field. Real films switch by nuclei and moving walls, at lower fields. The free path holds no atoms, and its barrier depends on the cell's size. It was searched with PET-MAD, on which its way between the saddles rests. The other methods have only the saddle that is highest in the main one.", "known_errors": ["The checks against measurements give mean differences, for r²SCAN+rVV10 unless another method is named. Our marks were set beforehand. A value's is in brackets, and changes between compositions or stresses have to be within 50% of their size, with 80% going the right way.", "The polarisation, against the remanent one of AlScN, AlBN, AlYN, AlGdN, GaScN and ZnMgO films: 7% off on 15 values (mark 10%); the changes are 37% off; 6 of 6 go the right way. This met our marks.", "The steepest slope of a uniform reversal's energy against its polarisation, in stress-free cells, against alloy films' coercive fields: 4.0 times as large on 9 values (mark 50%). This missed our marks. In clamped AlScN it's 6 times. Films switch by nuclei and moving walls.", "That slope's relative changes, against those of coercive fields: the changes are 39% off; 12 of 14 go the right way. This met our marks.", "Barriers have no measured values. Other dopants weren't checked, nor the effects of vacancies.", "VASP's r²SCAN+rVV10 differs by 1% on 6 barriers (of 228 meV per formula unit on average).", "In undoped crystals, on 24 barriers (of 409 meV per formula unit on average), the differences from the RPA are 3% for r²SCAN+rVV10, 4% for r²SCAN, 8% for PBEsol, 4% for LDA and 2% for HSE06.", "The free path is searched twice, the second time harder, and the lower sound one is kept. ", "Our DFT code warns that the Berry phases' mesh is coarse, but 2×2×4 k-points changed 7 polarisations by 0.2% at most.", "Another quasi-random arrangement of the dopants changed 12 uniform barriers by 4% on average, and 19 meV per formula unit at most."], "starting_state": {"r²SCAN+rVV10": {"a_A": 3.164, "c_A": 5.027, "c_over_a": 1.589, "mean_u": 0.3839, "least_and_most_buckling_of_a_column_A": [0.21, 0.66], "volume_per_cation_site_A3": 21.8, "by_element": {"Al": {"coordination": 4.0, "bond_A": 1.899, "bader_charge_e": 2.5}, "Y": {"coordination": 4.1, "bond_A": 2.195, "bader_charge_e": 1.97}, "N": {"coordination": 3.8, "bond_A": 1.906, "bader_charge_e": -2.45}}}, "gap_eV": {"r²SCAN+rVV10": 4.17, "HSE06": 4.96}}, "uniform_reversal": {"by the layered hexagonal structure": {"motion": "Each buckled layer flattens, and buckles the other way.", "barrier_meV_per_formula_unit": {"r²SCAN+rVV10": 254.0, "r²SCAN": 263.2, "PBEsol": 210.0, "LDA": 210.7, "HSE06": 247.4}, "polarisation_uC_per_cm2": {"r²SCAN+rVV10": 127.5, "r²SCAN": 127.3, "PBEsol": 126.3, "LDA": 128.2}, "steepest_slope_as_a_field_there_and_back_MV_per_cm": {"r²SCAN+rVV10": [31.5, 31.6], "r²SCAN": [32.2, 32.2], "PBEsol": [26.8, 26.9], "LDA": [27.4, 27.5]}, "reversed_state's_energy_meV_per_formula_unit": {"r²SCAN+rVV10": 0.0, "r²SCAN": 0.0, "PBEsol": 0.0, "LDA": 0.0}, "r²SCAN+rVV10": {"anions'_mean_travel_against_the_cations_A": 1.168, "effective_charge_of_an_anion_over_that_travel_e": -2.97, "images": {"charge_switched_uC_per_cm2": [0.0, 7.7, 18.0, 33.2, 55.3, 86.4, 128.2, 169.7, 200.3, 222.1, 237.0, 247.2, 254.9], "energy_meV_per_formula_unit": [0.0, 16.7, 58.9, 121.7, 191.1, 241.1, 253.8, 240.2, 189.5, 120.6, 59.0, 16.7, 0.0], "largest_force_left_eV_per_A": 0.05}}, "top": {"r²SCAN+rVV10": {"a_A": 3.342, "c_A": 4.274, "c_over_a": 1.279, "mean_u": 0.5006, "least_and_most_buckling_of_a_column_A": [0.0, 0.0], "volume_per_cation_site_A3": 20.67, "by_element": {"Al": {"coordination": 4.4, "bond_A": 1.955, "bader_charge_e": 2.52}, "Y": {"coordination": 4.9, "bond_A": 2.177, "bader_charge_e": 1.96}, "N": {"coordination": 4.4, "bond_A": 1.965, "bader_charge_e": -2.47}}}, "gap_eV": {"r²SCAN+rVV10": 3.14, "HSE06": 3.9}}}}, "lowest_free_path_found": {"search": "PET-MAD relaxed 10 paths, towards 1 reversed state. The one that was kept, by its r²SCAN+rVV10 top, began as the route by the layered hexagonal structure, taken by single columns. It has 22 high summits in PET-MAD, of which r²SCAN+rVV10 refined 1.", "barrier_meV_per_formula_unit": {"r²SCAN+rVV10": 82.4, "r²SCAN": 78.8, "PBEsol": 80.2, "LDA": 83.7, "HSE06": 78.6}, "r²SCAN+rVV10": {"barrier_eV_per_cell": 3.96, "barrier_over_the_lowest_uniform_one": 0.32, "columns_at_the_top": {"under a fifth of the way": 13, "on their way": 1, "over four fifths of the way": 10}}, "top": {"r²SCAN+rVV10": {"a_A": 3.174, "c_A": 5.093, "c_over_a": 1.604, "mean_u": 0.4859, "least_and_most_buckling_of_a_column_A": [-0.67, 0.7], "volume_per_cation_site_A3": 22.22, "by_element": {"Al": {"coordination": 3.9, "bond_A": 1.893, "bader_charge_e": 2.5}, "Y": {"coordination": 4.1, "bond_A": 2.197, "bader_charge_e": 1.99}, "N": {"coordination": 3.8, "bond_A": 1.901, "bader_charge_e": -2.45}}}, "gap_eV": {"r²SCAN+rVV10": 3.77, "HSE06": 4.49}}}, "changes": {"from": "AlN with Y on 8.33% of the cation sites, stress-free", "the barrier to uniform reversal by the layered hexagonal structure, in meV per formula unit": {"r²SCAN+rVV10": 36.6, "r²SCAN": 36.8, "PBEsol": 31.4, "LDA": 32.5, "HSE06": 34.7, "methods_agree_on_the_sign": "yes"}, "the barrier on the lowest free path found, in meV per formula unit": {"r²SCAN+rVV10": 7.8, "r²SCAN": 7.8, "PBEsol": 6.8, "LDA": 7.2, "HSE06": 7.2, "methods_agree_on_the_sign": "yes"}, "the polarisation that reverses by the layered hexagonal structure, in μC/cm²": {"r²SCAN+rVV10": 0.6, "r²SCAN": 0.6, "PBEsol": 0.6, "LDA": 0.5, "methods_agree_on_the_sign": "yes"}}, "r²SCAN+rVV10_structure_at_the_top_by_the_layered_hexagonal_structure": {"cell_A": [[10.026, 0.0, 0.0], [0.0, 11.577, 0.0], [0.0, 0.0, 8.547]], "fractional_positions": {"Al": "0.9976 0.9970 0.9709; 0.1610 0.2544 0.9709; 0.9982 0.1651 0.2202; 0.1585 0.4159 0.2128; 0.9940 0.9994 0.4708; 0.1572 0.2523 0.4708; 0.9983 0.1651 0.7215; 0.1585 0.4159 0.7289; 0.9964 0.5004 0.9708; 0.1602 0.7446 0.9708; 0.9984 0.6636 0.2211; 0.1568 0.9111 0.2208; 0.9925 0.4990 0.4708; 0.1604 0.7480 0.4708; 0.9985 0.6636 0.7205; 0.1568 0.9111 0.7208; 0.5030 0.2630 0.9708; 0.3336 0.1812 0.2201; 0.5062 0.4200 0.2140; 0.5061 0.2568 0.4709; 0.3335 0.1811 0.7215; 0.5063 0.4200 0.7277; 0.3308 0.4996 0.9708; 0.5035 0.7384 0.9708; 0.3319 0.6698 0.2131; 0.5066 0.9084 0.2261; 0.5056 0.7451 0.4708; 0.3319 0.6698 0.7285; 0.5066 0.9084 0.7155; 0.8356 0.2551 0.9708; 0.6680 0.1730 0.2293; 0.8343 0.4160 0.2205; 0.6733 0.9993 0.4708; 0.8362 0.2514 0.4709; 0.6680 0.1730 0.7124; 0.8343 0.4161 0.7212; 0.6725 0.5002 0.9708; 0.8367 0.7445 0.9708; 0.6699 0.6638 0.2208; 0.8374 0.9118 0.2286; 0.6749 0.4995 0.4708; 0.8341 0.7463 0.4708; 0.6699 0.6638 0.7208; 0.8373 0.9118 0.7130", "Y": "0.3302 0.0033 0.9709; 0.3320 0.0031 0.4709; 0.3305 0.4983 0.4709; 0.6741 0.0042 0.9709", "N": "0.9974 0.0005 0.2215; 0.1610 0.2508 0.2173; 0.9988 0.1631 0.4711; 0.1418 0.4093 0.4712; 0.9973 0.0004 0.7208; 0.1610 0.2507 0.7249; 0.9970 0.1643 0.9711; 0.1596 0.4184 0.9711; 0.9966 0.5001 0.2191; 0.1632 0.7465 0.2187; 0.9989 0.6622 0.4711; 0.1438 0.9069 0.4711; 0.9966 0.5001 0.7231; 0.1632 0.7465 0.7235; 0.9979 0.6618 0.9711; 0.1476 0.9049 0.9711; 0.3337 0.0012 0.2216; 0.5030 0.2552 0.2224; 0.3322 0.1951 0.4711; 0.5221 0.4146 0.4713; 0.3337 0.0013 0.7204; 0.5030 0.2551 0.7198; 0.3346 0.1945 0.9712; 0.5037 0.4251 0.9709; 0.3310 0.4990 0.2053; 0.5028 0.7430 0.2210; 0.3319 0.6864 0.4712; 0.5207 0.9049 0.4711; 0.3310 0.4990 0.7368; 0.5028 0.7430 0.7213; 0.3307 0.6669 0.9710; 0.5042 0.8948 0.9712; 0.6708 0.0019 0.2364; 0.8359 0.2511 0.2247; 0.6682 0.1686 0.4710; 0.8334 0.4158 0.4711; 0.6708 0.0019 0.7057; 0.8358 0.2511 0.7175; 0.6672 0.1913 0.9712; 0.8359 0.4168 0.9711; 0.6715 0.4999 0.2176; 0.8342 0.7471 0.2251; 0.6699 0.6623 0.4711; 0.8356 0.9124 0.4710; 0.6716 0.4999 0.7247; 0.8342 0.7472 0.7172; 0.6720 0.6634 0.9711; 0.8505 0.9026 0.9713"}}, "run_times": ["one route's r²SCAN+rVV10 relaxations and elastic bands in our DFT code, with starts and steps from PET-MAD (96 atoms): 685 s on 8 vCPUs (AMD EPYC).", "a search for paths with PET-MAD, and its r²SCAN+rVV10 saddles in our DFT code, 2 runs (96 atoms): 1,858 to 5,556 s each on 16 vCPUs (AMD EPYC).", "r²SCAN+rVV10 single points in our DFT code, with a search for lower electronic states and Bader charges (96 atoms): 1,096 s on 8 vCPUs (Intel Xeon).", "the phases, bands and saddle relaxed again in r²SCAN, in our DFT code, with steps from PET-MAD (96 atoms): 355 s on 8 vCPUs (AMD EPYC).", "r²SCAN single points in our DFT code, with a search for lower electronic states (96 atoms): 427 s on 8 vCPUs (Intel Xeon).", "the phases, bands and saddle relaxed again in PBEsol, in our DFT code, with steps from PET-MAD (96 atoms): 486 s on 8 vCPUs (Intel Xeon).", "PBEsol single points in our DFT code, with a search for lower electronic states (96 atoms): 70 s on 8 vCPUs (Intel Xeon).", "the phases, bands and saddle relaxed again in LDA, in our DFT code, with steps from PET-MAD (96 atoms): 1,250 s on 8 vCPUs (Intel Xeon).", "LDA single points in our DFT code, with a search for lower electronic states (96 atoms): 52 s on 8 vCPUs (AMD EPYC).", "HSE06 single points in our DFT code, with a search for lower electronic states (96 atoms): 30 s on one H100.", "r²SCAN+rVV10 single points in our DFT code, with a search for lower electronic states and Berry phases (96 atoms): 419 s on 8 vCPUs (Intel Xeon).", "r²SCAN single points in our DFT code, with a search for lower electronic states and Berry phases (96 atoms): 563 s on 8 vCPUs (Intel Xeon).", "PBEsol single points in our DFT code, with a search for lower electronic states and Berry phases (96 atoms): 162 s on 8 vCPUs (Intel Xeon).", "LDA single points in our DFT code, with a search for lower electronic states and Berry phases (96 atoms): 69 s on 8 vCPUs (AMD EPYC)."]}